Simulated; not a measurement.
{"formula": "Nd3SbO7", "space_group": "Cmcm", "property": "lattice thermal conductivity", "of": {"temperature_K": 300}, "method": {"name": "harmonic phonons by finite displacements in r²SCAN", "program": "Our DFT code for the forces and phonopy 4.13 for the interpolation, with our own scripts for the force constants and sums", "known_error": "In our tests of r²SCAN, 11 of 136 crystals with a measured structure had an imaginary mode, and in 7 crystals whose lowest mode was at 20i to 73i cm⁻¹, VASP's lay within 9 cm⁻¹ of it."}, "notes": ["Wavevectors q are in the reciprocal axes of the conventional cell.", "Our tests of these vibrations against measurement had no crystal with a partly filled 4f shell in the core.", "The values leave out spin–orbit coupling.", "The remaining notes are on the crystal's structure and ground state.", "Nd is calculated as trivalent, with its 4f electrons held in the core, so their moment and levels are left out. Its PAW file is pslibrary's, regenerated with an added f projector that was set by agreement with VASP.", "The gap in r²SCAN is usually too narrow, but the 4f levels that are left out, above all Pr's and Tb's, can really lie inside a wide gap, and make the real one narrower still.", "The ground state's values with spin–orbit coupling are our DFT code's without it, plus the changes that VASP finds in r²SCAN, since our DFT code can't add it with our PAW files that hold 4f electrons in the core."], "caution": "Some of these results are doubtful; see the notes after them.", "structure": {"cell": {"a": 10.939, "b": 7.546, "c": 7.664}, "sites": [["Nd", "4a", 0, 0, 0], ["Nd", "8g", 0.2267, 0.2939, 0.25], ["Sb", "4b", 0, 0.5, 0], ["O", "4c", 0, 0.4206, 0.25], ["O", "8g", 0.1317, 0.0212, 0.25], ["O", "16h", 0.1258, 0.3144, 0.5345]], "relaxed_in": "r²SCAN", "starting_structure": "a calculated one from the Materials Project"}, "values": {"conductivity_W_per_m_K": null}, "ground_state": {"method": "r²SCAN", "program": "our DFT code", "energy_above_hull_meV_per_atom": 0, "magnetic_order_without_4f_moments": "none"}, "notes_on_the_results": {"notes": ["No conductivity was calculated, since the Boltzmann equation needs every phonon to be real.", "There are imaginary modes at 5 of the 6 wavevectors that were calculated. The lowest calculated mode is 40i cm⁻¹ at the zone-boundary point q = (1, 0, 0). It has 90% of its kinetic energy on Nd, and moves the atoms mostly along b. Nd moves furthest. So the crystal would distort at 0 K, unless zero-point motion prevents it. Heat can make such a structure stable, which harmonic phonons can't show."]}, "run_times": {"this_property": ["Our DFT code, r²SCAN single point (22 atoms, 4×4×4 k-mesh): 30 s on 4 vCPUs (AMD EPYC).", "Our DFT code, r²SCAN single point, 90 runs: from 15 s (22 atoms, 4×4×4 k-mesh) to 45 s (44 atoms, 32 k-points) on 16 vCPUs, summing to 45 min.", "Our DFT code, r²SCAN DFPT permittivity and Born charges with their ground state (22 atoms, 36 k-points, 144-point k-mesh for the field's response in a reduced basis): 3.5 min on 16 vCPUs (AMD EPYC).", "phonopy, phonon spectrum and thermal properties from given force constants (22 atoms): 5 s on 4 vCPUs (AMD EPYC).", "phonopy, phonon density of states from given force constants (22 atoms): 3 s on 4 vCPUs (AMD EPYC).", "Together these used 13 vCPU-hours."]}}